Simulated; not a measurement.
{"formula": "Y5Si3", "space_group": "P6_3/mcm", "property": "cell", "units": {"volume": "Å³ per atom", "a": "Å", "c": "Å"}, "notes": ["A calculated cell leaves out zero-point and thermal expansion, unless its method names them.", "The starting structure is a calculated one from the Materials Project, with 16 atoms in the primitive cell.", "A method without structure_from relaxed the crystal itself. Its time sums all of its runs on this crystal, with any search of magnetic orders. A method with structure_from starts from that ground state, whose runs its time leaves out, and so does one with relaxed_again_from, which then relaxes the crystal by its own method. Runs on elements and free atoms, which many crystals share, are mostly left out too. Machines differ, so like runs' times can differ severalfold. K-points are counted before symmetry."], "calculated": {"learned potentials": [{"method": "MACE-MPA-0 (a learned potential that was trained on PBE), at its own relaxed structure and not DFT's", "program": "UPET 0.3.1; MACE 0.3.16; ASE 3.30", "calculation": "a look by learned potentials", "values": {"volume": 24.58}, "vCPU_hours": 0.35, "longest_run": "The learned potentials MACE-MPA-0, PET-MAD, PET-OMat and PET-OMATPES, relaxation in each (36 atoms): 44 s on 4 vCPUs (Intel Xeon)", "time_is_shared_with": ["PET-MAD", "PET-OMATPES", "PET-OMat"]}, {"method": "PET-MAD (a learned potential that was trained on r²SCAN), at its own relaxed structure and not DFT's", "program": "UPET 0.3.1; MACE 0.3.16; ASE 3.30", "calculation": "a look by learned potentials", "values": {"volume": 24.83}, "vCPU_hours": 0.35, "longest_run": "The learned potentials MACE-MPA-0, PET-MAD, PET-OMat and PET-OMATPES, relaxation in each (36 atoms): 44 s on 4 vCPUs (Intel Xeon)", "time_is_shared_with": ["PET-OMATPES", "PET-OMat", "MACE-MPA-0"]}, {"method": "PET-OMat (a learned potential that was trained on PBE), at its own relaxed structure and not DFT's", "program": "UPET 0.3.1; MACE 0.3.16; ASE 3.30", "calculation": "a look by learned potentials", "values": {"volume": 24.65}, "vCPU_hours": 0.35, "longest_run": "The learned potentials MACE-MPA-0, PET-MAD, PET-OMat and PET-OMATPES, relaxation in each (36 atoms): 44 s on 4 vCPUs (Intel Xeon)", "time_is_shared_with": ["PET-MAD", "PET-OMATPES", "MACE-MPA-0"]}, {"method": "PET-OMATPES (a learned potential that was trained on r²SCAN), at its own relaxed structure and not DFT's", "program": "UPET 0.3.1; MACE 0.3.16; ASE 3.30", "calculation": "a look by learned potentials", "values": {"volume": 24.76}, "vCPU_hours": 0.35, "longest_run": "The learned potentials MACE-MPA-0, PET-MAD, PET-OMat and PET-OMATPES, relaxation in each (36 atoms): 44 s on 4 vCPUs (Intel Xeon)", "time_is_shared_with": ["PET-MAD", "PET-OMat", "MACE-MPA-0"]}], "the local density approximation": [{"method": "LDA", "program": "our DFT code", "values": {"volume": 23.25, "a": 8.307, "c": 6.226}, "vCPU_hours": 0.21, "longest_run": "Our DFT code, LDA single point (16 atoms, 150 k-points, spin-polarised, light settings): 22 s on 4 vCPUs (AMD EPYC)"}], "GGAs": [{"method": "BLYP", "program": "our DFT code", "values": {"volume": 25.62, "a": 8.525, "c": 6.513}, "vCPU_hours": 0.15, "longest_run": "Our DFT code, BLYP single point (16 atoms, 288 k-points): 22 s on 4 vCPUs (AMD EPYC)"}, {"method": "PBE", "program": "VASP 6.6.1", "values": {"volume": 24.67, "a": 8.454, "c": 6.377}}, {"method": "PBE", "program": "our DFT code", "values": {"volume": 24.66, "a": 8.451, "c": 6.381}, "vCPU_hours": 0.5, "longest_run": "Our DFT code, PBE single point (16 atoms, 150 k-points, spin-polarised, light settings): 42 s on 4 vCPUs (Intel Xeon)"}, {"method": "PBEsol", "program": "our DFT code", "values": {"volume": 23.87, "a": 8.375, "c": 6.287}, "vCPU_hours": 0.17, "longest_run": "Our DFT code, PBEsol single point (16 atoms, 150 k-points, spin-polarised, light settings): 22 s on 4 vCPUs (Intel Xeon)"}, {"method": "PBEsol", "program": "VASP 6.6.1", "values": {"volume": 23.87, "a": 8.374, "c": 6.288}}, {"method": "revPBE", "program": "our DFT code", "values": {"volume": 25.11, "a": 8.495, "c": 6.428}, "vCPU_hours": 0.4, "longest_run": "Our DFT code, revPBE single point (16 atoms, 150 k-points, spin-polarised, light settings): 27 s on 4 vCPUs (AMD EPYC)"}, {"method": "RPBE", "program": "our DFT code", "values": {"volume": 25.27, "a": 8.511, "c": 6.446}, "vCPU_hours": 0.35, "longest_run": "Our DFT code, RPBE single point (16 atoms, 96 k-points, spin-polarised, light settings): 19 s on 4 vCPUs (AMD EPYC)"}], "GGAs with dispersion forces": [{"method": "BEEF-vdW", "program": "VASP 6.6.1", "values": {"volume": 24.54, "a": 8.447, "c": 6.353}}, {"method": "optB86b-vdW", "program": "VASP 6.6.1", "values": {"volume": 24.24, "a": 8.415, "c": 6.325}}, {"method": "PBE+D3", "program": "our DFT code", "values": {"volume": 23.83, "a": 8.373, "c": 6.28}, "vCPU_hours": 0.53, "longest_run": "Our DFT code, PBE+D3 single point (32 atoms, 75 k-points, spin-polarised, light settings): 35 s on 16 vCPUs (AMD EPYC)"}, {"method": "rev-vdW-DF2", "program": "VASP 6.6.1", "values": {"volume": 24.28, "a": 8.418, "c": 6.331}}, {"method": "revPBE+D3", "program": "our DFT code", "values": {"volume": 23.56, "a": 8.349, "c": 6.243}, "vCPU_hours": 0.53, "longest_run": "Our DFT code, revPBE+D3 single point (16 atoms, 150 k-points, spin-polarised, light settings): 38 s on 4 vCPUs (Intel Xeon)"}, {"method": "rVV10", "program": "VASP 6.6.1", "values": {"volume": 24.85, "a": 8.474, "c": 6.393}}, {"method": "vdW-DF2", "program": "VASP 6.6.1", "values": {"volume": 25.81, "a": 8.556, "c": 6.513}}, {"method": "vdW-DF3-opt2", "program": "VASP 6.6.1", "values": {"volume": 24.18, "a": 8.408, "c": 6.32}}], "meta-GGAs": [{"method": "LAK", "program": "VASP 6.6.1", "values": {"volume": 25.21, "a": 8.508, "c": 6.434}}, {"method": "MS2", "program": "VASP 6.6.1", "values": {"volume": 24.48, "a": 8.438, "c": 6.351}}, {"method": "revTPSS", "program": "VASP 6.6.1", "values": {"volume": 24.3, "a": 8.425, "c": 6.324}}, {"method": "r²SCAN", "program": "our DFT code", "values": {"volume": 24.76, "a": 8.455, "c": 6.399}, "vCPU_hours": 0.68, "H100_GPU_hours": 0.00076, "longest_run": "Our DFT code, r²SCAN single point (32 atoms, 75 k-points, spin-polarised, light settings): 2.8 min on 4 vCPUs (Intel Xeon 6975P-C)"}, {"method": "r²SCAN", "program": "VASP 6.6.1", "values": {"volume": 24.76, "a": 8.455, "c": 6.4}}, {"method": "r²SCAN", "program": "ABINIT 10.8.3", "values": {"volume": 24.76, "a": 8.455, "c": 6.4}}, {"method": "r²SCAN+D3", "program": "our DFT code", "values": {"volume": 24.38, "a": 8.419, "c": 6.354}, "vCPU_hours": 0.74, "longest_run": "Our DFT code, r²SCAN+D3 single point (32 atoms, 75 k-points, spin-polarised, light settings): 52 s on 16 vCPUs (AMD EPYC)"}, {"method": "r²SCAN+D4", "program": "our DFT code", "values": {"volume": 24.56, "a": 8.436, "c": 6.376}, "vCPU_hours": 0.72, "longest_run": "Our DFT code, r²SCAN+D4 single point (32 atoms, 75 k-points, spin-polarised, light settings): 31 s on 16 vCPUs (AMD EPYC)"}, {"method": "r²SCAN+rVV10", "program": "our DFT code", "values": {"volume": 24.55, "a": 8.438, "c": 6.371}, "vCPU_hours": 0.9, "longest_run": "Our DFT code, r²SCAN+rVV10 single point (32 atoms, 75 k-points, spin-polarised, light settings): 41 s on 16 vCPUs (AMD EPYC)"}, {"method": "SCAN", "program": "VASP 6.6.1", "values": {"volume": 24.66, "a": 8.446, "c": 6.385}}], "hybrid functionals": [{"method": "B3LYP", "program": "our DFT code", "values": {"volume": 25.25, "a": 8.489, "c": 6.474}, "vCPU_hours": 2.0, "longest_run": "Our DFT code, B3LYP relaxation (16 atoms, 36 k-points, 5 steps): 5.0 min on 16 vCPUs (Intel Xeon)"}, {"method": "HSE06", "program": "our DFT code", "values": {"volume": 24.6, "a": 8.439, "c": 6.381}, "vCPU_hours": 1.5, "longest_run": "Our DFT code, HSE06 relaxation (16 atoms, 36 k-points, 4 steps): 3.0 min on 16 vCPUs (AMD EPYC)"}, {"method": "HSE06", "program": "VASP 6.6.1", "values": {"volume": 24.56, "a": 8.436, "c": 6.375}}, {"method": "HSE06+D3", "program": "our DFT code", "values": {"volume": 23.43, "a": 8.327, "c": 6.242}, "vCPU_hours": 2.1, "longest_run": "Our DFT code, HSE06+D3 relaxation (16 atoms, 36 k-points, 5 steps): 4.8 min on 16 vCPUs (Intel Xeon)"}, {"method": "HSEsol", "program": "our DFT code", "values": {"volume": 24.03, "a": 8.383, "c": 6.317}, "vCPU_hours": 1.6, "longest_run": "Our DFT code, HSEsol relaxation (16 atoms, 36 k-points, 5 steps): 3.5 min on 16 vCPUs (AMD EPYC)"}, {"method": "PBE0", "program": "our DFT code", "values": {"volume": 24.55, "a": 8.436, "c": 6.374}, "vCPU_hours": 1.8, "longest_run": "Our DFT code, PBE0 relaxation (16 atoms, 36 k-points, 4 steps): 4.1 min on 16 vCPUs (Intel Xeon)"}, {"method": "r²SCAN0", "program": "our DFT code", "values": {"volume": 24.69, "a": 8.447, "c": 6.393}, "vCPU_hours": 1.5, "longest_run": "Our DFT code, r²SCAN0 relaxation (16 atoms, 36 k-points, 4 steps): 2.9 min on 16 vCPUs (AMD EPYC)"}, {"method": "r²SCANh", "program": "our DFT code", "values": {"volume": 24.73, "a": 8.454, "c": 6.394}, "vCPU_hours": 1.8, "longest_run": "Our DFT code, r²SCANh relaxation (16 atoms, 36 k-points, 4 steps): 4.0 min on 16 vCPUs (AMD EPYC)"}]}, "without_a_value": [{"methods": ["AM05 in VASP"], "why": "Our set-up doesn't run it."}, {"methods": ["optB88-vdW in VASP"], "why": "Our set-up doesn't run it."}, {"methods": ["vdW-DF-cx in VASP"], "why": "It gave no result. The electrons did not reach self-consistency."}, {"methods": ["r²SCAN-L in VASP"], "why": "Our set-up doesn't run it."}, {"methods": ["OFR2 in VASP"], "why": "Our set-up doesn't run it."}]}